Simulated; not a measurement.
{"formula": "NaCeON", "space_group": "R-3m", "property": "effective masses", "method": {"name": "r²SCAN without spin–orbit coupling or phonons, as the bare bands' conductivity masses, averaged over each edge's carriers at 300 K", "program": "The DFT code and BoltzTraP2 26.3.1"}, "notes": ["A carrier's mass is the harmonic mean over directions.", "The distance to the next band is the least at one k-point, among the states within 0.1 eV of the edge.", "A density-of-states mass gives the effective density of states at 300 K, and can lie under the conductivity mass where a band isn't parabolic.", "Values are capped at 50 mₑ. A heavier mass is only rough, and the interpolation's noise can make it far too light.", "Coordinates of k are in the reciprocal axes of the conventional cell.", "The remaining notes are on the crystal's structure and ground state.", "The gap in r²SCAN is typically 20 to 30% too narrow, by our tests."], "caution": "Some of these results are doubtful; see the notes after them.", "structure": {"cell": {"a": 3.806, "c": 27.385}, "sites": [["Na", "6c", 0, 0, 0.197], ["Ce", "6c", 0, 0, 0.3863], ["O", "6c", 0, 0, 0.1087], ["N", "6c", 0, 0, 0.3013]], "relaxed_in": "r²SCAN", "starting_structure": "a calculated one from the Alexandria database"}, "values": {"electron_mass_mₑ": 30, "electron_masses_by_direction_mₑ": {"in the ab plane": 22, "along c": "over 50"}, "electron_density_of_states_mass_mₑ": 14, "effective_density_of_conduction_states_at_300_K_per_cm3": 1.3e+21, "conduction_bottom_at": "Γ", "distance_to_the_next_conduction_band_eV": 0.03, "hole_mass_mₑ": 1.6, "hole_masses_by_direction_mₑ": {"in the ab plane": 1.1, "along c": "over 50"}, "hole_density_of_states_mass_mₑ": 4.7, "effective_density_of_valence_states_at_300_K_per_cm3": 2.5e+20, "valence_top_at": "near k = (0.33, 0.33, 0)", "distance_to_the_next_valence_band_eV": 1.06}, "ground_state": {"method": "r²SCAN", "program": "dft", "energy_above_hull_meV_per_atom": 90, "magnetic_order": "none"}, "notes_on_the_results": {"notes": ["Electrons, whose edge lies at Γ: 22.3 mₑ in the ab plane and 96 along c, with a harmonic mean of 29.9. Their density-of-states mass, with all bands and valleys, is 13.8 mₑ. At the edge's own wavevector, the next band lies 0.25 eV higher. Among the states within 0.1 eV of the edge, that vertical distance falls to about 0.03 eV.", "Holes, whose edge lies at a point near k = (0.33, 0.33, 0): 1.07 mₑ in the ab plane and over 100000 along c, with a harmonic mean of 1.61. Their density-of-states mass, with all bands and valleys, is 4.65 mₑ. At the edge's own wavevector, the next band lies 1.36 eV lower. Among the states within 0.1 eV of the edge, that vertical distance falls to about 1.06 eV.", "HSE06 puts the valence top near k = (0.33, 0.33, 0.5), so the holes' masses may differ from these.", "The gap of these bands, 1.26 eV, is well under HSE06's with spin–orbit coupling, 2.21, so their edges may be other states than the real ones, or have other shapes.", "The conduction band may be cerium's 4f, which r²SCAN misplaces."], "on_the_method": {"known_error": "We have no test on bands as narrow as its electrons', whose masses depend strongly on the functional, and whose real carriers often hop as small polarons."}}, "run_times": {"this_property": ["r²SCAN single point with band energies, 3 runs (8 atoms, 100 k-points): from 14 s (bands at 66 k-points) to 20 s (bands at 197 k-points) on 4 vCPUs (Intel Xeon), summing to 51 s.", "r²SCAN single point with band energies, 2 runs (8 atoms, 100 k-points, bands at 320 k-points): 11 to 12 s each on 16 vCPUs (Intel Xeon).", "BoltzTraP2, band interpolation and Boltzmann transport (8 atoms, 11 bands, 375 irreducible k-points): 11 s on 4 vCPUs (AMD EPYC).", "Together these used 10 vCPU-minutes."]}}